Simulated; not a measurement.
{"formula": "Na2AgTcF8", "space_group": "Cmmm", "property": "relaxed structure and formation energy", "method": {"name": "r²SCAN", "program": "dft", "known_error": "On oxides and halides in our tests, it missed measured formation enthalpies by 0.07 eV per atom and volumes by 1% on average. Its competing phases and elements may have used any of our builds. Put on one zero, their energies agreed within 0.13 meV per atom in nine of ten, but about one magnetic run in fifty ended in another state."}, "notes": ["A learned potential took the relaxation's first steps, and DFT finished it. No distortion of lower symmetry was looked for, except any that an order of spins or orbitals brings, so the crystal may be unstable against one.", "The hull is built from a list of measured and predicted phases of these elements, in the same method. Most of those were relaxed by a learned potential and then loosely by DFT, which in a few left the potential's cell as it was.", "In our tests the cohesive energies of 22 transition metals missed by 0.4 eV per atom on average, and a compound carries its elements' errors in proportion.", "The density takes Tc's mass number as 98.", "A label such as F1 counts that element's sites, in the structure's order.", "The formation energy is relative to bcc Na, fcc Ag, hcp Tc and F₂ molecules.", "Our list of phases has no other structure of this formula, so none was compared.", "Technetium has no stable isotope, so this crystal is radioactive.", "Its gap is called direct or indirect in the zone of the magnetic cell, which is twice as large as the crystal's primitive cell and folds its bands.", "r²SCAN can choose the wrong magnetic order, or give one to a crystal that really has none."], "caution": "Some of these results are doubtful; see the notes after them.", "structure": {"cell": {"a": 6.84, "b": 7.144, "c": 7.004}, "sites": [["Na", "4k", 0, 0, 0.2475], ["Ag", "2b", 0.5, 0, 0], ["Tc", "2c", 0.5, 0, 0.5], ["F", "4g", 0.2062, 0, 0], ["F", "4h", 0.2173, 0, 0.5], ["F", "8n", 0, 0.3188, 0.2952]], "relaxed_in": "r²SCAN", "before_relaxation": {"source": "a calculated one from the Alexandria database", "space_group": "Cmmm", "cell": {"a": 6.949, "b": 7.328, "c": 7.232}, "sites": [["Na", "4k", 0, 0, 0.2442], ["Ag", "2b", 0.5, 0, 0], ["Tc", "2c", 0.5, 0, 0.5], ["F", "4g", 0.2042, 0, 0], ["F", "4h", 0.2184, 0, 0.5], ["F", "8n", 0, 0.3201, 0.3031]]}}, "values": {"formation_energy_eV_per_atom": -2.41, "energy_above_hull_meV_per_atom": 21, "cohesive_energy_eV_per_atom": 3.94, "band_gap_eV": 0.67, "gap_is_direct": false, "least_direct_gap_eV": 0.71, "density_g_per_cm3": 3.92, "volume_Å3_per_atom": 14.26, "magnetic_order": "antiferromagnetic", "kind_of_order_is_decided_in_this_method": true, "net_moment_μB_per_formula_unit": 0.0, "dimensions_of_bonding": 3, "is_polar": false, "nearest_neighbours_Å": {"Tc–F": 1.93, "Ag–F": 2.01, "Na–F": 2.23}, "neighbours": {"Na": "6 F (2 at 2.23, 2 at 2.30 and 2 at 2.31 Å) [NaF₆ octahedron, angles 78 to 101°]", "Ag": "6 F (2 at 2.01 and 4 at 2.44 Å, the nearest two 180° apart)", "Tc": "6 F at 1.93 Å [TcF₆ octahedron, angles 84 to 96°]", "F1": "1 Ag at 2.01 Å and 2 Na at 2.23 Å", "F2": "1 Tc at 1.93 Å and 2 Na at 2.31 Å", "F3": "1 Tc at 1.93 Å, 1 Na at 2.30 Å and 1 Ag at 2.44 Å"}, "shortest_distances_of_other_pairs_Å": {"Na–Na": 3.47, "Ag–Tc": 3.5, "Na–Ag": 3.83, "Na–Tc": 3.85}, "lowest_mixture_of_other_formulas": [{"formula": "Na2TcF6", "space_group": "P4_2/mnm", "share_of_atoms": 0.75, "formation_energy_eV_per_atom": -2.798, "structure_is_from": "OQMD"}, {"formula": "AgF2", "space_group": "Pbca", "share_of_atoms": 0.25, "formation_energy_eV_per_atom": -1.328, "structure_is_from": "the Materials Project"}], "energy_above_that_mixture_meV_per_atom": 21}, "notes_on_the_results": {"notes": ["Through its 6 F, Na shares edges with 2 Na, and corners with 4 Ag and 4 Tc. Through its 6 F, Ag shares edges with 2 Tc, and corners with 8 Na. Through its 6 F, Tc shares edges with 2 Ag, and corners with 8 Na.", "Without a U, the gap in r²SCAN of a compound with moments on an open d shell can be several times too narrow."]}, "run_times": {"relaxation_and_ground_state": ["The learned potential PET-MAD, first guess at the structure, which DFT may not use (12 atoms): 11 s on 4 vCPUs (Intel Xeon).", "r²SCAN single point (12 atoms, 72 k-points, spin-polarised): 20 s on 4 vCPUs (AMD EPYC).", "r²SCAN relaxation (12 atoms, 216 k-points, spin-polarised, 8 steps): 20 s on 16 vCPUs (Intel Xeon).", "r²SCAN single point, 7 runs (spin-polarised): from 9 s (12 atoms, 256 k-points) to 19 s (24 atoms, 108 k-points) on 16 vCPUs (Intel Xeon), summing to 88 s.", "r²SCAN single point, 13 runs: from 7 s (12 atoms, 108 k-points, light settings) to 41 s (24 atoms, 48 k-points, spin-polarised, light settings) on 4 vCPUs (Intel Xeon), summing to 4.5 min.", "r²SCAN single point with band energies, 2 runs (24 atoms, 108 k-points, spin-polarised): 37 s (bands at 21 k-points) and 61 s (bands at 126 k-points) on 16 vCPUs (Intel Xeon).", "Together these used 75 vCPU-minutes."]}}